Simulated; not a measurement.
{"formula": "LiCu2Si", "space_group": "Fm-3m", "property": "surface energy and work function", "of": {"face": "(1 0 0)", "termination": "half a plane of Cu, with LiSi at 1.43 Å beneath it as cut"}, "method": {"name": "r²SCAN on a slab", "program": "dft", "known_error": "In our r²SCAN tests, work functions were 0.2 eV too low on average and up to 0.7 (37 faces of 16 crystals), and five elements' mean surface energies within 21% of measurement; compounds' are untested."}, "notes": ["The surface stress is rough: in our test on one face of a metal, it went from 0.8 to 1.9 N/m with the mesh and the thickness.", "The cut leaves half of one plane on each side, and a face that ends in a whole plane can have very different values.", "The cut breaks 24.6 Cu–Cu (2.85 Å), 24.6 Cu–Si (2.47 Å), 24.6 Li–Cu (2.47 Å) and 12.3 Li–Si (2.85 Å) bonds per nm², for the two new faces together.", "The slab is bare and stoichiometric. A learned potential (PET-OMat) chose its cut and starting positions, from which r²SCAN relaxed it. A reconstruction may have been missed, and no other thickness was tried."], "caution": "The crystal's structure or ground state is in some doubt; see the notes after the results.", "structure": {"cell": {"a": 5.701}, "sites": [["Li", "4a", 0, 0, 0], ["Cu", "8c", 0.25, 0.25, 0.25], ["Si", "4b", 0.5, 0.5, 0.5]], "relaxed_in": "r²SCAN", "starting_structure": "a measured one from the Crystallography Open Database", "slab": {"atoms": 40, "thickness_A": 14.3, "surface_cell": {"a": 4.03, "b": 8.06, "gamma": 90.0}}}, "values": {"surface_energy_J_per_m2": 1.48, "work_function_eV": 4.13, "tensile_surface_stress_averaged_over_directions_N_per_m": 1.0, "outer_atoms_move_out_from_slab_middle_A": {"Cu": -0.22}}, "ground_state": {"method": "r²SCAN", "program": "dft", "energy_above_hull_meV_per_atom": 10, "magnetic_order": "none"}, "notes_on_the_results": {"notes": ["Another cut of this face gives 1.45 J/m², as the mean of its two sides.", "The remaining notes are on the crystal's structure and ground state.", "Learned potentials relaxed some other structures of this formula and put them higher, and DFT didn't calculate them, so one may still be lower."]}, "run_times": {"this_property": ["The learned potential PET-OMat, first guess at the structure, which DFT may not use (4 atoms): 11 s on 4 vCPUs (AMD EPYC).", "The learned potential PET-OMat, screening and relaxations of candidate slabs, 3 runs (at most 112 atoms): from 28 s (1 face) to 1.9 min (7 faces) on 16 vCPUs (AMD EPYC), summing to 3.1 min.", "r²SCAN relaxation in a fixed cell, 5 runs (cell with vacuum): from 13 s (20 atoms, 81 k-points, 5 steps) to 1.8 min (40 atoms, 54 k-points, 8 steps) on 16 vCPUs, summing to 3.4 min.", "r²SCAN single point, 6 runs: from 29 s (4 atoms, 3,920 k-points) to 4.2 min (40 atoms, 112 k-points, cell with vacuum) on 4 vCPUs (Intel Xeon), summing to 10 min.", "r²SCAN single point, 4 runs: from 17 s (20 atoms, 196 k-points, cell with vacuum) to 52 s (40 atoms, 98 k-points, cell with vacuum) on 16 vCPUs (Intel Xeon), summing to 2.0 min.", "Together these used 3.0 vCPU-hours.", "These runs were for 5 cuts of its faces together."]}}